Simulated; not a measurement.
{"step": "Si–Si + H₂O → Si–OH + H–Si", "site": "a vacancy of O", "place": "3.2 Å into the amorphous SiO₂ from interface 1, monolayer MoS₂ under amorphous SiO₂", "stack": "amorphous SiO₂ on monolayer MoS₂", "series": ["the reactions of one O vacancy (at O106, a vacancy of O) in a stack of amorphous SiO₂ on monolayer MoS₂, by the reagent", "the step Si–Si + H₂O → Si–OH + H–Si, at the O vacancy of amorphous SiO₂ in a stack of amorphous SiO₂ on monolayer MoS₂, by its depth at interface 1, monolayer MoS₂ under amorphous SiO₂"], "model": "The clean cell has 183 atoms and is 12.7 × 11.0 Å in the plane. It repeats 6 Å of monolayer MoS₂ and 16 Å of amorphous SiO₂, with no vacuum. The periodic stack alternates unstrained monolayer MoS₂ with amorphous SiO₂, whose outermost O atoms are 14 Å apart, across van der Waals gaps. The oxide's faces have 2.9 hydroxyl groups per nm². The oxide was melted and quenched alone, between flat walls, on the learned potential NEP89, and then annealed on the learned potential PET-MAD, while a restraint kept the film from polarising along the normal. This one was chosen from 8 that r²SCAN+rVV10 relaxed, by their energies, gaps, built-in fields and odd coordinations. r²SCAN+rVV10 aged it by keeping whichever of 84 local disturbances lowered it, and relaxed its atoms and its period. It is one model of many possible local structures.", "method": "Plane-wave PAW DFT in our DFT code, with waves that fade out about a cutoff of 510 eV and end at 561, the one k-point (¼, ¼, ¼) and 0.01 eV of Gaussian smearing. A model of springs sketched routes for this step, with its possible partners and the sides from which they meet. A learned potential followed those, and proposed 4 routes. The meta-GGA r²SCAN took a single point at each one's top, and relaxed the ends of each, with all atoms free in a fixed lattice. It ran a climbing-image nudged elastic band of five inner images on 1 of them. The screened hybrid HSE06 then relaxed that route's ends and band again. The values in the double range-separated hybrid HISS are single points on HSE06's structures. The values in the GGA RPBE are single points on r²SCAN's structures. In this stack r²SCAN has rVV10 and HSE06 has D3(BJ), and the others have no dispersion. The periodic images of each stage's fitted dipole are removed by this study's own model of layered dielectrics. In the model that corrects for periodic images, the sheet has its bulk crystal's permittivities over one layer's spacing, and a further 0.6 Å of vacuum, with smoothed edges, parts it from the insulator on each side. That width was fitted to the far atoms' potentials in 58 charged states of such stacks with glasses, and in five with h-BN. Every functional's start, top and end were solved with a search for lower electronic states. This is one step at one site of one model, and another mechanism can be lower. The energies have no vibrations, tunnelling or temperature.", "known_errors": "Against 10 measured activation energies of H₂'s reaction with dangling bonds and of the H's loss, with zero-point terms, HSE06 was 0.35 eV off on average (16% of their size). That missed our marks, but beat predicting no change between like cases. The others' mean misses were: HISS 0.36 eV (17%), r²SCAN 0.39 eV (18%). At the Si and Ge of a channel, its barriers counted from H₂ in the gas were on average 0.33 eV too low (21%), and its energies to free an H atom 0.48 eV too high (18%). Some of the measured barriers count from H₂ dissolved in the oxide, which could move that first error by 0.1 eV (6%) either way. Those are all in Si, SiGe, SiC or SiO₂, and no other material's, passivant's or step's energy was checked. In 162 cases drawn at random, a wider search from another seed found a top over 0.1 eV lower in r²SCAN for 11, by up to 1.05 eV (65% of its barrier). In 124 cases, VASP's r²SCAN barrier on the same structures differed by 0.01 eV on average (0.9%). A site alone was relaxed once from the clean stack's structure, with no search for lower forms. ", "notes": ["In HSE06 and r²SCAN the program warned that an end may lie above its minimum, which would make the barrier from it too low.", "In HSE06 and r²SCAN an atom over 5 Å away moves by over 0.4 Å between the ends, so the energies may include a change in the stack itself.", "In r²SCAN another route's start, with the reactants placed otherwise, lies 0.09 eV under this one's, so the barrier from there is that much higher."], "conventions": "The reaction energy is the end's less the start's. Each is this route's own local minimum, with the reactants or the products side by side, and their lowest form can lie well under it. Atoms keep their numbers in the clean stack, but for added ones and the site's own H, which follow those, and z runs across the layers. Each near atom is given in one periodic image, so a bond may cross the cell's edge. An IAO charge is an atom's charge in our DFT code's intrinsic atomic orbitals.", "bonds_in_HSE06": {"broken": ["Si67–Si71", "O184–H186"], "formed": ["Si67–O184", "Si71–H186"]}, "barrier_eV": {"HSE06": 1.07, "HISS": 1.21, "r²SCAN": 1.04, "RPBE": 1.18}, "reverse_barrier_eV": {"HSE06": 2.43, "HISS": 2.64, "r²SCAN": 2.45, "RPBE": 2.33}, "reaction_energy_eV": {"HSE06": -1.37, "HISS": -1.43, "r²SCAN": -1.41, "RPBE": -1.15}, "eV over the neutral site alone and H₂O in the gas": {"start": {"HSE06": -0.49, "HISS": -0.25, "r²SCAN": -0.55, "RPBE": 0.15}, "top": {"HSE06": 0.58, "HISS": 0.96, "r²SCAN": 0.49, "RPBE": 1.33}, "end": {"HSE06": -1.85, "HISS": -1.68, "r²SCAN": -1.97, "RPBE": -1.0}}, "agreement_of_the_functionals": {"spread_of_the_barrier": "0.17 eV, or 16% of HSE06's barrier", "all_give_the_reaction_energy_one_sign": true}, "paths": {"HSE06": {"distance_along_it_angstrom": [0.0, 0.43, 2.29, 4.36, 6.12, 8.26, 10.02], "uncorrected_energy_eV": [0.0, 0.0, 0.12, 1.07, -1.24, -1.42, -1.38], "lengths_angstrom": {"Si67–Si71": [2.39, 2.4, 2.44, 3.1, 3.87, 4.1, 4.07], "Si67–O184": [2.56, 2.54, 2.24, 1.81, 1.61, 1.62, 1.62], "Si71–H186": [2.94, 2.93, 2.87, 2.16, 1.43, 1.44, 1.44], "O184–H186": [0.96, 0.96, 0.96, 1.01, 1.96, 2.07, 2.06]}}, "r²SCAN": {"distance_along_it_angstrom": [0.0, 1.65, 2.95, 4.51, 6.23, 8.73, 9.94], "uncorrected_energy_eV": [0.0, 0.04, 0.24, 1.04, -1.26, -1.45, -1.42], "lengths_angstrom": {"Si67–Si71": [2.39, 2.41, 2.5, 3.1, 3.85, 4.1, 4.08], "Si67–O184": [2.53, 2.41, 2.09, 1.82, 1.62, 1.62, 1.62], "Si71–H186": [2.92, 2.88, 2.82, 2.14, 1.43, 1.44, 1.44], "O184–H186": [0.97, 0.97, 0.97, 1.02, 1.97, 2.09, 2.1]}}}, "hydrogen's_vibrations_in_r²SCAN": {"moving_atoms_with_all_others_held": ["H186"], "harmonic_modes_per_cm": {"start": [400, 1116, 3648], "top": [601, 1080, 2635], "end": [764, 826, 2436]}, "note": "The top's unstable mode needs atoms that are held here, so it isn't among these, and the top's zero-point term keeps a mode too many.", "zero_point_energy_to_add_eV": {"barrier": {"H": -0.053, "D": -0.037}, "reverse_barrier": {"H": 0.018, "D": 0.013}, "reaction_energy": {"H": -0.071, "D": -0.05}}}, "rates": {"about": "Estimates as (kT/h) exp(−barrier/kT), with any zero-point term above, and with no entropy or tunnelling. They are for atoms that already lie as at that end, so the supply of a reactant isn't in them. A barrier under 0.15 eV has none, nor has a path with no top between its ends, or an end that is held or that lies over a dip. The isotope ratio is from the harmonic partition functions of the modes above. An error of 0.1 eV is a factor of 18 at 125 °C, and of 6 at 400 °C.", "forward at 125 °C": {"log10_per_second": {"HSE06": 0.0, "HISS": -1.7, "r²SCAN": 0.4, "RPBE": -1.3}, "spread_in_decades": 2.1, "rate_over_that_with_D_for_every_moving_H": 1.6}, "forward at 400 °C": {"log10_per_second": {"HSE06": 5.5, "HISS": 4.5, "r²SCAN": 5.8, "RPBE": 4.7}, "spread_in_decades": 1.3, "rate_over_that_with_D_for_every_moving_H": 1.3}, "reverse at 125 °C": {"log10_per_second": {"HSE06": -18.1, "HISS": -20.7, "r²SCAN": -18.3, "RPBE": -16.8}, "spread_in_decades": 3.9, "rate_over_that_with_D_for_every_moving_H": 0.9}, "reverse at 400 °C": {"log10_per_second": {"HSE06": -5.2, "HISS": -6.8, "r²SCAN": -5.3, "RPBE": -4.4}, "spread_in_decades": 2.4, "rate_over_that_with_D_for_every_moving_H": 0.9}}, "electrons_in_HSE06": {"gap of monolayer MoS₂, eV": 2.12, "start": {"iao_charges": {"O184": -0.77, "H185": 0.39, "H186": 0.39, "Si71": 1.32, "Si67": 1.45}, "localised orbitals over the valence edge of monolayer MoS₂": [{"eV": -1.68, "spin": "both", "filling": 1.0, "largest_shares": {"Si71": 0.16, "Si67": 0.13, "O184": 0.09, "O134": 0.08}}]}, "top": {"iao_charges": {"O184": -0.68, "H185": 0.4, "H186": 0.34, "Si71": 1.01, "Si67": 1.72}, "localised orbitals over the valence edge of monolayer MoS₂": [{"eV": 0.07, "spin": "both", "filling": 1.0, "largest_shares": {"Si71": 0.36, "H186": 0.18, "O184": 0.07, "O136": 0.06}}]}, "end": {"iao_charges": {"O184": -0.86, "H185": 0.4, "H186": -0.12, "Si71": 1.52, "Si67": 1.83}, "localised orbitals over the valence edge of monolayer MoS₂": [{"eV": -2.37, "spin": "both", "filling": 1.0, "largest_shares": {"O184": 0.34, "H186": 0.15, "O136": 0.07}}]}}, "ends_in_HSE06": {"start": [{"atom": "O184", "bonds_angstrom": {"H186": 0.961, "H185": 0.966}, "bond_angles_degrees": [106.6]}, {"atom": "H185", "bonds_angstrom": {"O184": 0.966}}, {"atom": "H186", "bonds_angstrom": {"O184": 0.961}}, {"atom": "Si71", "bonds_angstrom": {"O136": 1.654, "O141": 1.658, "O149": 1.665, "Si67": 2.394}, "bond_angles_degrees": [102.9, 103.2, 106.3, 106.7, 110.5, 125.8]}, {"atom": "Si67", "bonds_angstrom": {"O159": 1.614, "O137": 1.633, "O134": 1.656, "Si71": 2.394}, "bond_angles_degrees": [100.1, 100.4, 104.2, 109.9, 110.4, 127.5]}], "end": [{"atom": "O184", "bonds_angstrom": {"H185": 0.965, "Si67": 1.615}, "bond_angles_degrees": [114.5]}, {"atom": "H185", "bonds_angstrom": {"O184": 0.965}}, {"atom": "H186", "bonds_angstrom": {"Si71": 1.441}}, {"atom": "Si71", "bonds_angstrom": {"H186": 1.441, "O149": 1.636, "O136": 1.638, "O141": 1.651}, "bond_angles_degrees": [104.7, 105.9, 109.7, 111.2, 112.2, 112.9]}, {"atom": "Si67", "bonds_angstrom": {"O159": 1.602, "O184": 1.615, "O137": 1.618, "O134": 1.625}, "bond_angles_degrees": [104.3, 105.7, 107.6, 107.8, 114.7, 117.0]}]}, "near_atoms_in_HSE06_angstrom": {"start": {"H186": [-0.39, 0.3, -1.02], "O184": [0.43, 0.0, -0.63], "H185": [0.6, -0.89, -0.97], "Si71": [-1.52, 0.17, 1.69], "Si67": [0.85, -0.11, 1.9], "O149": [-2.32, 0.72, 0.34], "O159": [1.59, 1.31, 1.67], "O94": [1.38, -2.78, -0.75], "O137": [1.76, -1.33, 1.31], "O141": [-2.3, -1.25, 2.05], "O134": [0.99, -0.26, 3.54], "S10": [-0.99, 1.13, -3.43], "O136": [-1.96, 1.26, 2.85], "S7": [0.6, -1.6, -3.46], "H176": [1.65, -3.45, -1.39], "Si84": [2.1, -2.79, 0.7], "S21": [2.18, 1.12, -3.42], "O130": [1.04, 3.7, 2.6], "Si80": [2.15, 2.54, 2.55], "Si75": [-3.96, 0.58, 0.27], "O117": [0.06, -2.62, 3.47], "Si74": [0.39, -1.41, 4.49], "Si53": [-3.81, -1.06, 2.65], "Si56": [-2.67, 2.7, 3.08], "O98": [-4.48, 0.11, 1.75], "O112": [-1.01, -0.89, 5.11], "O142": [2.43, 2.24, 4.12], "O156": [-3.95, 2.96, 2.14], "O132": [-3.59, -0.66, 4.2], "O90": [3.65, 0.07, 4.63]}, "top, those over 0.1 Å from the start": {"H186": [0.0, 0.0, 0.0], "O184": [0.96, -0.28, -0.11], "H185": [1.05, -1.19, -0.52], "Si71": [-1.61, 0.33, 1.4], "Si67": [1.44, -0.22, 1.63], "O149": [-2.63, 0.8, 0.14], "O159": [2.2, 1.18, 1.61], "O94": [1.5, -2.73, -0.56], "O137": [2.45, -1.49, 1.45], "O141": [-2.36, -1.12, 1.89], "O134": [0.94, -0.33, 3.17], "S10": [-1.15, 1.09, -3.24], "O136": [-2.05, 1.37, 2.64], "S7": [0.42, -1.64, -3.26], "H176": [1.58, -3.33, -1.32], "Si84": [2.52, -2.91, 0.7], "S21": [2.02, 1.09, -3.24], "O130": [0.74, 3.18, 2.44], "Si75": [-4.23, 0.55, 0.22], "O117": [0.24, -2.8, 3.23], "Si74": [0.43, -1.5, 4.17], "Si53": [-3.81, -0.98, 2.58], "Si56": [-2.77, 2.76, 2.95], "O98": [-4.62, 0.17, 1.76], "O112": [-0.94, -0.96, 4.81], "O142": [2.51, 2.34, 4.08], "O156": [-4.06, 3.03, 2.02]}, "end, those over 0.1 Å from the start": {"H186": [-0.66, 0.26, 0.59], "O184": [1.37, 0.18, 0.22], "H185": [1.22, -0.58, -0.34], "Si71": [-2.0, 0.33, 1.1], "Si67": [2.0, -0.16, 1.67], "O149": [-3.05, 0.64, -0.11], "O159": [2.83, 1.14, 2.1], "O94": [1.56, -2.48, -0.5], "O137": [2.89, -1.5, 1.51], "O141": [-2.52, -1.11, 1.74], "O134": [0.96, -0.4, 2.89], "S10": [-1.34, 0.94, -3.21], "O136": [-2.14, 1.43, 2.31], "S7": [0.23, -1.79, -3.22], "H176": [1.35, -3.14, -1.15], "Si84": [2.66, -2.84, 0.64], "S21": [1.83, 0.94, -3.21], "O130": [0.84, 2.92, 2.57], "Si80": [2.41, 2.56, 2.72], "Si75": [-4.64, 0.53, 0.21], "O117": [0.3, -2.91, 3.14], "Si74": [0.48, -1.51, 3.95], "Si53": [-3.91, -0.94, 2.56], "Si56": [-2.73, 2.86, 2.75], "O98": [-4.72, 0.26, 1.82], "O112": [-0.89, -0.95, 4.56], "O142": [2.68, 2.56, 4.33], "O156": [-4.01, 3.22, 1.83], "O132": [-3.52, -0.6, 4.09], "O90": [3.71, 0.24, 4.71]}}, "run_times": ["r²SCAN relaxation in our DFT code (183 atoms): 63 s on 16 vCPUs (AMD EPYC).", "r²SCAN single point with a search for lower states in our DFT code, 5 runs (182 to 185 atoms): 199 to 318 s each on 16 vCPUs (AMD EPYC, Intel Xeon).", "sketches of the reaction's routes from a model of springs: 4 s on 2 vCPUs (AMD EPYC).", "searches for saddles and their ends with a learned potential, and not DFT (185 atoms): 103 s on one shared H100.", "r²SCAN single point in our DFT code, 4 runs (185 atoms): 31 to 100 s each on 16 vCPUs (AMD EPYC, Intel Xeon).", "r²SCAN relaxation of a reaction's end in our DFT code, 9 runs (182 to 185 atoms): 108 to 281 s each on 16 vCPUs (AMD EPYC, Intel Xeon, Intel Xeon 6975P-C).", "r²SCAN elastic band in our DFT code (185 atoms): 657 s on 16 vCPUs (AMD EPYC).", "HSE06 relaxation in our DFT code (183 atoms): 453 s on 16 vCPUs (AMD EPYC).", "HSE06 single point with a search for lower states in our DFT code, 5 runs (182 to 185 atoms): 909 to 2,148 s each on 16 vCPUs (AMD EPYC, Intel Xeon, Intel Xeon 6975P-C).", "HSE06 relaxation of a reaction's end in our DFT code, 3 runs (182 to 185 atoms): 566 to 959 s each on 16 vCPUs (AMD EPYC 9755, Intel Xeon).", "HSE06 elastic band in our DFT code (185 atoms): 3,005 s on 16 vCPUs (AMD EPYC).", "HISS single point with a search for lower states in our DFT code, 5 runs (182 to 185 atoms): 1,029 to 2,630 s each on 16 vCPUs (AMD EPYC, Intel Xeon, Intel Xeon 6975P-C).", "RPBE single point with a search for lower states in our DFT code, 5 runs (182 to 185 atoms): 65 to 141 s each on 16 vCPUs (AMD EPYC, AMD EPYC 9R45, Intel Xeon).", "r²SCAN displacements of hydrogen in our DFT code, 3 runs (185 atoms): 175 to 258 s each on 16 vCPUs (Intel Xeon, Intel Xeon 6975P-C, Intel Xeon Platinum 8488C)."]}